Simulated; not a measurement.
{"formula": "CoTiO3", "space_group": "R-3", "property": "the optical frequencies, with the atoms that move in each", "method": {"name": "lattice dynamics at Γ, starting from the crystal as relaxed in PBE0", "program": "our DFT code", "run_in": "PBE0", "as_run": ["Our DFT code calculated the vibrations at Γ by perturbation theory in PBE0, for the relaxed crystal, in its magnetic order. The force constants come from a coarser k-mesh than usual, on which soft polar vibrations come out too soft."], "in_general": "The harmonic frequencies at the zone centre of the primitive cell are calculated in the ground state's own method and magnetic order, for a metal or an insulator. They leave out the longitudinal shift, anharmonicity and the rest of the zone, so they can't show that a crystal is stable. Against 15 or more crystals' measurements, r²SCAN's and HSE06's highest frequency was typically 2 or 3% off, more if soft. Our DFT code gives the force constants, or VASP the forces on displaced atoms, from which our own scripts take them. The scripts impose the crystal's symmetry and the acoustic sum rule, and find the modes."}, "notes": ["Our DFT code calculated the vibrations at Γ by perturbation theory in PBE0, for the relaxed crystal, in its magnetic order. The force constants come from a coarser k-mesh than usual, on which soft polar vibrations come out too soft."], "structure": {"cell": {"a": 5.057, "c": 13.895}, "sites": [["Co", "6c", 0, 0, 0.1435], ["Ti", "6c", 0, 0, 0.3547], ["O", "18f", 0.0172, 0.3722, 0.9212]], "relaxed_in": "PBE0", "starting_structure": "a measured one from the Crystallography Open Database"}, "values": {"lowest_optical_vibration_at_Γ_in_cm⁻¹": 163, "highest_vibration_at_Γ_without_the_longitudinal_shift_in_cm⁻¹": 715}, "notes_on_the_results": {"notes": ["Optical vibrations at Γ in cm⁻¹, each with the element that has the largest share of its kinetic energy: 163 (88% Co), 210 (×2, 89% Co), 229 (×2, 48% Co), 229 (53% Co), 246 (88% Ti), 274 (×2, 94% O), 297 (×2, 75% O), 336 (×2, 51% Ti), 389 (100% O), 391 (62% O), 422 (×2, 92% O), 473 (×2, 66% O), 480 (100% O), 501 (68% O), 514 (×2, 88% O), 608 (×2, 88% O), 701 (95% O), 715 (99% O). In a polar crystal these are the transverse frequencies.", "Each element's frequency in cm⁻¹, if one of its atoms moved in every primitive cell, all in step, with the other atoms held, as a root mean square over sites and directions: Co 208, Ti 343 and O 458. The root mean square of all the frequencies at Γ, with the three acoustic ones as zero, is 398 cm⁻¹."]}, "run_times": {"this_calculation": ["Our DFT code, PBE0 DFPT Γ-point phonons with their ground state (20 atoms, 25 k-points, spin-polarised): 51 min on 32 vCPUs (Intel Xeon)."]}}